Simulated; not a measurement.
{"formula": "Cd2ZnSe2S", "space_group": "Cmc2_1", "property": "point defect", "of": {"defect": "Li on Zn's site"}, "method": {"name": "HSE06 supercell at one k-point, with the atoms held where r²SCAN+rVV10 left them after a search in PBEsol, and corrected for its size", "program": "VASP 6.6.1, with our DFT code for the band gap and the permittivities, and pydefect 0.10.1 for the correction"}, "notes": ["Charges from +1 to −1 were calculated, in a supercell of 48 atoms whose images lie 9.8 Å apart. There, at one mean-value k-point, away from Γ, VASP relaxed ten defect structures with PBEsol, and then, with r²SCAN+rVV10, the best at each charge that the defect held. A relaxation stops, often at its first step in the second functional, once it is predicted to gain under 4 meV more in the first or 8 meV in the second, and that gain is counted. One that runs out of steps may have up to 50 meV left. The size correction (after Kumagai and Oba) uses a static permittivity of 9.2 to 9.8 by axis.", "Only the nearest neighbours are listed, so longer bonds may be left out.", "A shallow level's depth isn't the hybrid's own, since the model takes its mass and permittivity from the study in r²SCAN.", "The remaining notes are on the crystal's structure and ground state.", "The gap in r²SCAN+rVV10 is typically 20 to 30% too narrow, by our tests."], "caution": "Some of these results are doubtful; see the notes after them.", "structure": {"cell": {"a": 12.505, "b": 7.166, "c": 6.708}, "sites": [["Cd", "8b", 0.1588, 0.1754, 0], ["Zn", "4a", 0, 0.3515, 0.4833], ["Se", "8b", 0.1557, 0.1793, 0.6059], ["S", "4a", 0, 0.3563, 0.1348]], "relaxed_in": "r²SCAN+rVV10", "starting_structure": "a calculated one from the Alexandria database"}, "values": {"host_band_gap_eV": 2.03, "stable_charges": [0, -1], "transition_levels": [{"charges": "0/-1", "above_valence_band_eV": 0.09, "below_conduction_band_eV": 1.93, "kind": "shallow acceptor"}]}, "ground_state": {"method": "r²SCAN+rVV10", "program": "our DFT code", "energy_above_hull_meV_per_atom": 22, "magnetic_order": "none"}, "notes_on_the_results": {"notes": ["VASP then ran HSE06 on two of the defect's structures and on the perfect cell, with the atoms held. Those are the states that were stable in r²SCAN or might become so, and the hybrid hasn't tested any other charge. The valence-band top is the perfect cell's highest level, moved by r²SCAN's step from its k-point to the true top, and the gap of 2.0 eV is HSE06's by our DFT code.", "As the Fermi level rises through the gap, the defect's charge goes from 0 to −1. (0/−1) is shallow: no deeper state of its hole was found, and a hydrogen-like model with a calculated band mass of 0.6 free-electron masses binds it by roughly 0.092 eV. No positive state was found to be stable in the gap.", "Counting from the valence-band top, the study from r²SCAN+rVV10's energies, in the same gap, has (0/−1) shallow, about 0.092 eV from the valence-band top by a hydrogen-like model.", "At a charge of −1, it has 2 S at 2.38 Å and 2 Se at 2.48 Å, where Zn had 2 S at 2.33 Å and 2 Se at 2.45 Å.", "In HSE06 some of the charge is in a band at a charge of 0, so that state is left out.", "These further numbers aren't settled. A state at a charge of 0 isn't counted, since some of the charge is in a band. If it is counted, then by HSE06's own states, at 0 and −1, (0/−1) lies 0.16 eV above the valence-band top. The energy of so spread a hole depends on the cell. At its one k-point, the perfect crystal's highest filled level lies 0.18 eV below the valence-band top, and the hole gains up to 0.11 eV by exchange with itself."], "on_the_method": {"known_error": "Only two deep acceptors' levels were checked, which were 0.06 and 0.13 eV deeper than measured."}}, "run_times": {"this_property": ["Our DFT code, r²SCAN single point, 2 runs (12 atoms): 9 s (36 k-points) and 20 s (128 k-points) on 4 vCPUs (AMD EPYC).", "Our DFT code, r²SCAN single point with band energies, 3 runs (12 atoms, 36 k-points): from 10 s (bands at 4 k-points) to 27 s (bands at 57 k-points) on 4 vCPUs (AMD EPYC), summing to 47 s.", "Our DFT code, HSE06 single point (12 atoms, 36 k-points): 69 s on 16 vCPUs (AMD EPYC).", "Our DFT code, r²SCAN single point with band energies (12 atoms, 64 k-points, bands at 4 k-points): 20 s on 4 vCPUs (AMD EPYC).", "Our DFT code, r²SCAN DFPT Γ-point phonons, permittivity and Born charges with their ground state (12 atoms, 72 k-points, 6×6×6 k-mesh for the density and further k-points of its own for the field's response): 2.7 min on 16 vCPUs (AMD EPYC).", "pydefect, finite-size charge corrections, 10 runs: 2 to 4 s each on 4 vCPUs, summing to 22 s.", "Its runs, timed or not, include those on the perfect crystal, and the semilocal search for the defect's structures."]}}